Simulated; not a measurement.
{"formula": "Mg3Ag4Al4", "space_group": "Immm", "property": "optical response and colour of a metal", "method": {"name": "r²SCAN", "program": "dft", "known_error": "In our tests on 21 metals, its reflectance near 633 nm missed the measured one by 4 percentage points in the median, but by 19 to 28 in copper, TiN and AuAl₂, and in an earlier test by 38 in VN."}, "notes": ["The spectrum is that of independent particles, without local fields or spin–orbit coupling. The free electrons' damping isn't calculated, but taken as 0.1 eV. The transitions between bands are smeared by 0.1 eV, and their lifetimes, which would smooth peaks and dips, are left out.", "A reflectance is a flat surface's at normal incidence, and the colour is that of its mirror reflection in daylight. They and ε are means over polarisations. The film is free-standing and has that mean ε, and the sunlight is AM1.5G. The sphere is far smaller than the wavelength, and a value for a range is a mean over photon energy. The dip is the lowest clear local minimum from 390 to 750 nm, and its place is only rough.", "r²SCAN puts the filled d bands of Ag too high, so any transitions from them begin too low, in a true metal by some tenths of an eV.", "The lowest plasmon is taken as the first energy at which ε₁ rises through zero with an ε₂ under 2, or under 5 if that zero is sharp. The strongest peak of energy loss can lie far higher. Over 8 eV ε₁ often grazes zero, so the plasmon can be many eV wide, and another zero could have counted. Its energy hasn't been tested against measurement."], "values": {"unscreened_plasma_energy_of_free_electrons_eV": 5.73, "least_unscreened_plasma_energy_over_polarisations_eV": 5.25, "polarisation_of_plasmon_and_onset": "along a", "lowest_plasmon_eV": 11.39, "interband_onset_eV": null, "reflectance_percent": {"450 nm": 67, "550 nm": 72, "633 nm": 75, "650 nm": 75}, "permittivity_at_633_nm": {"ε1": -19, "ε2": 20}, "dip_in_reflectance": {"wavelength_nm": 460, "reflectance_percent": 67}, "interband_ε2": {"0.5 eV": 66, "0.75 eV": 50, "1 eV": 62, "1.25 eV": 54, "1.5 eV": 34, "2 eV": 18, "3 eV": 11, "5 eV": 2.3}, "plasmonic_quality_−ε1/ε2_at_633_nm": 0.99, "colour_CIELAB": {"L*": 88, "a*": 0, "b*": 3, "C*": 3}, "sunlight_absorbed_by_an_opaque_piece_percent": 25, "daylight_through_a_10_nm_film_percent": 21, "width_of_hyperbolic_range_eV": 0.0, "absorption_of_a_small_sphere_in_water_um2_per_um3": {"400 to 700 nm": 13, "700 to 1350 nm": 2.6}, "mean_interband_ε2_from_800_to_2500_nm": 52}, "structure": {"cell": {"a": 4.133, "b": 7.601, "c": 13.259}, "sites": [["Mg", "2a", 0, 0, 0], ["Mg", "4j", 0.5, 0, 0.3852], ["Ag", "4h", 0, 0.1903, 0.5], ["Ag", "4i", 0, 0, 0.2345], ["Al", "8l", 0, 0.3132, 0.3212]], "relaxed_in": "r²SCAN", "starting_structure": "a calculated one from the Alexandria database"}, "ground_state": {"method": "r²SCAN", "program": "dft", "energy_above_hull_meV_per_atom": 98, "magnetic_order": "none"}, "notes_on_the_results": {"notes": ["The free electrons' plasma energy is 5.73 eV (6.3 along a, 5.5 along b and 5.3 along c). The plasmon is given for light polarised along a, where the crystal conducts best. With the transitions between bands, the lowest plasmon lies at 11.39 eV, where that polarisation's ε₁ rises through zero and ε₂, with the free electrons' part, is 0.93.", "For light polarised along a, the ε₂ of the transitions between bands is already over 1 at 0.3 eV, the lowest energy that is looked at, so no onset is given. A clear window, in which it stays under 1 just above the plasmon, is looked for only where the plasmon lies under 5 eV.", "At 633 nm, depending on the polarisation, it reflects 70% along a, 78% along b and 75% along c, a contrast of 8 points.", "The absorption of a small sphere of it in water has no strong, clear peak between 0.5 and 5 eV, but rises to 223 μm² per μm³ by 5 eV. The sphere's plasmon needs ε₁ near −3.5 and a small ε₂.", "From 0.85 eV to 0.94 eV, ε₁ is negative for one polarisation and positive for another. But to count as hyperbolic it has to be larger in size than ε₂ in both, and no such range is 0.05 eV wide. Within that stretch it comes nearest at 0.88 eV, where ε is −37 + 30i along a, 2.8 + 63i along b and −17 + 100i along c."]}, "run_times": {"this_property": ["r²SCAN single point with independent-particle optics (11 atoms, 288 k-points, 144-point k-mesh for the optics, 122 bands, k·p interpolation between the k-points): 2.4 min on 4 vCPUs (Intel Xeon)."]}}